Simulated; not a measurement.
{"formula": "AgCd2AlS4", "space_group": "I-42m", "property": "point defect", "of": {"defect": "In on Cd's site"}, "method": {"name": "HSE06 supercell at one k-point, with the atoms held where r²SCAN left them after a search in PBEsol, and corrected for its size", "program": "VASP 6.6.1, with our DFT code for the band gap and the permittivities, and pydefect 0.10.1 for the correction"}, "notes": ["Charges from +1 to −1 were calculated, in a supercell of 48 atoms whose images lie 10.7 Å apart. There, at one mean-value k-point, away from Γ, VASP relaxed ten defect structures with PBEsol, and then, with r²SCAN, the best at each charge that the defect held. A relaxation stops, often at its first step in the second functional, once it is predicted to gain under 4 meV more in the first or 8 meV in the second, and that gain is counted. One that runs out of steps may have up to 50 meV left. The size correction (after Kumagai and Oba) uses a static permittivity of 8.3 to 8.6 by axis.", "Only the nearest neighbours are listed, so longer bonds may be left out.", "The remaining notes are on the crystal's structure and ground state.", "r²SCAN puts Cu's and Ag's filled d levels too high, so such a compound's gap is typically 0.6 to 1.1 eV too narrow, and can close."], "caution": "Some of these results are doubtful; see the notes after them.", "values": {"host_band_gap_eV": 2.47, "stable_charges": [1, 0], "further_charges_may_be_stable": true, "transition_levels": [{"charges": "+1/0", "above_valence_band_eV": 2.43, "below_conduction_band_eV": 0.04, "kind": "shallow donor"}]}, "structure": {"cell": {"a": 5.818, "c": 10.997}, "sites": [["Ag", "2a", 0, 0, 0], ["Cd", "4d", 0, 0.5, 0.25], ["Al", "2b", 0, 0, 0.5], ["S", "8i", 0.2271, 0.2271, 0.3843]], "relaxed_in": "r²SCAN", "starting_structure": "a calculated one, made by putting other elements into a structure from the Materials Project or the Crystallography Open Database and relaxing it with the learned potential PET-OMat"}, "ground_state": {"method": "r²SCAN", "program": "our DFT code", "energy_above_hull_meV_per_atom": 0, "magnetic_order": "none"}, "notes_on_the_results": {"notes": ["VASP then ran HSE06 on four of the defect's structures and on the perfect cell, with the atoms held. Those are the states that were stable in r²SCAN or might become so, and the hybrid hasn't tested any other charge. The valence-band top is the perfect cell's highest level, moved by r²SCAN's step from its k-point to the true top, and the gap of 2.5 eV is HSE06's by our DFT code.", "As the Fermi level rises through the gap, the defect's charge goes from +1 to 0. (+1/0) is shallow: no deeper state of its electron was found, and a hydrogen-like model with a calculated band mass of 0.21 free-electron masses binds it by roughly 0.04 eV. No negative state was found to be stable in the gap (but no starting structure put a second electron into the first one's distortion).", "Counting from the valence-band top, the study from r²SCAN's energies, in the same gap, has (+1/0) at 2.22 eV. That study's energy at a charge of 0 isn't plain r²SCAN's, whose self-interaction tends to spread a carrier. The trapped electron's energy is taken from its orbital, as calculated in the same structure without that carrier. Not all of that study's levels are settled.", "At a charge of +1, it has 4 S at 2.49 Å, where Cd had 4 S at 2.54 Å.", "A shallow level's depth isn't the hybrid's own, since the model takes its mass and permittivity from the study in r²SCAN. HSE06 often makes so wide a gap too narrow, by a few tenths of an eV or, in the widest, by over 2 eV, so levels may lie further from one edge or both than is given, and one just inside the true gap may be missed."], "on_the_method": {"known_error": "Twenty donors' levels were 0.13 eV from measured ones on average, but the eight deeper than 0.1 eV were 0.3 off and the worst 1.2."}}, "run_times": {"this_property": ["Our DFT code, r²SCAN single point (8 atoms, 75 k-points): 7 s on 4 vCPUs (AMD EPYC).", "Our DFT code, HSE06 single point with band energies (8 atoms, 75 k-points, bands at 2 k-points): 58 s on 16 vCPUs (AMD EPYC).", "Our DFT code, r²SCAN single point with band energies (8 atoms, 5×5×5 k-mesh, bands at 4 k-points): 8 s on 4 vCPUs (AMD EPYC).", "Our DFT code, r²SCAN DFPT Γ-point phonons, permittivity and Born charges with their ground state (8 atoms, 75 k-points, further k-points of its own for the field's response): 75 s on 4 vCPUs (Intel Xeon 6975P-C).", "pydefect, finite-size charge corrections, 16 runs: 2 to 3 s each on 4 vCPUs (AMD EPYC), summing to 35 s.", "Its runs, timed or not, include those on the perfect crystal, and the semilocal search for the defect's structures."]}}